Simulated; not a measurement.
{"formula": "Ti2PdC", "space_group": "R3m", "property": "Bader charges", "method": {"name": "r²SCAN, with Bader's analysis of the density", "program": "our DFT code", "known_error": "In our tests on over 100 crystals, our DFT code's and VASP's mean charges of an element differed by 0.01 e in the median, and by about 0.3 e at most, in perchlorates, where our DFT code's match a calculation with all the electrons."}, "notes": ["A Bader charge is not an oxidation state: in a salt it's usually smaller, and in an alloy it also counts how the atoms share the space.", "Our own script averages the atoms' charges, and gives any maximum of the density on a bond between two like atoms of a non-metal or metalloid to those atoms.", "Electrons between the atoms, as in an electride, count as an atom's unless the density has a maximum there."], "caution": "The crystal's structure or ground state is in some doubt; see the notes after the results.", "values": {"mean_charges_e": {"Ti": 1.53, "Pd": -1.02, "C": -2.04}, "mean_basin_volumes_Å3": {"Ti": 9.4, "Pd": 21.0, "C": 12.6}}, "structure": {"cell": {"a": 3.027, "c": 19.86}, "sites": [["Ti", "3a", 0, 0, 0], ["Ti", "3a", 0, 0, 0.2149], ["Pd", "3a", 0, 0, 0.4409], ["C", "3a", 0, 0, 0.608]], "relaxed_in": "r²SCAN", "starting_structure": "a calculated one from the Alexandria database"}, "ground_state": {"method": "r²SCAN", "program": "our DFT code", "energy_above_hull_meV_per_atom": 66, "magnetic_order": "ferromagnetic", "kind_of_order_is_decided_in_this_method": false}, "notes_on_the_results": {"notes": ["The remaining notes are on the crystal's structure and ground state.", "The magnetic order is undecided, since the lowest states are too close to rank with confidence. DFT often gives a metal weak moments that the real one lacks, so this one's may not be real."]}, "run_times": {"this_property": ["Our DFT code, r²SCAN single point with Bader charges (4 atoms, 4,624 k-points, spin-polarised): 33 s on 16 vCPUs (AMD EPYC)."]}}